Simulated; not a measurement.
{"formula": "Rb2RhU3O12", "space_group": "R-3m", "property": "band gap", "method": {"name": "HSE06, without phonons or spin–orbit coupling", "program": "dft", "known_error": "In our one test on a magnet of a 4d or 5d metal HSE06's gap was about 2 eV wider than the measured one, and in 44 magnetic insulators of 3d metals it missed by 0.7 eV on average."}, "notes": ["Whether the gap is direct is judged in the zone of the magnetic cell, which is twice as large as the crystal's primitive cell and folds its bands.", "Spin–orbit coupling, which is left out, may narrow this gap, as it does those of UO₃'s forms by 0.4 to 1.0 eV (Wei et al., 2025).", "Without it, HSE06's gaps for four of those are 0.3 to 1.3 eV wider than the measured ones.", "An atomic sphere holds only a third to three quarters of a 4d or 5d ion's spin.", "The remaining notes are on the crystal's structure and ground state.", "The magnetic orders were compared without spin–orbit coupling, which is strong on Rh, and can change which is lowest.", "r²SCAN can choose the wrong magnetic order, or give one to a crystal that really has none."], "caution": "Some of these results are doubtful; see the notes after them.", "structure": {"cell": {"a": 7.861, "c": 17.864}, "sites": [["Rb", "6c", 0, 0, 0.3666], ["Rh", "3a", 0, 0, 0], ["U", "9d", 0.5, 0, 0.5], ["O", "18h", 0.1199, 0.8801, 0.9391], ["O", "18h", 0.1272, 0.8728, 0.196]], "relaxed_in": "r²SCAN", "starting_structure": "a calculated one from the Alexandria database"}, "values": {"band_gap_eV": 1.58, "gap_type": "direct", "least_direct_gap_eV": 1.58, "band_gap_with_spin_orbit_eV": null, "sizes_of_the_largest_moments_within_atomic_spheres_μB": {"Rh": 0.57}}, "ground_state": {"method": "r²SCAN", "program": "dft", "energy_above_hull_meV_per_atom": 75, "band_gap_eV": 0.29, "band_gap_with_spin_orbit_eV": 0.27, "magnetic_order": "antiferromagnetic"}, "notes_on_the_results": {"notes": ["HSE06 can hold up moments and open a false gap in a compound of a 4d or 5d metal that is really a metal, as many ruthenates and molybdates are.", "HSE06 with spin–orbit coupling isn't set up here for magnets. The change that the coupling makes in r²SCAN would leave a gap of 1.55 eV, but what it does to this partly filled shell there needn't hold in HSE06.", "The remaining notes are on the crystal's structure and ground state.", "A distortion to a lower symmetry strains the crystal by up to 0.2% and shifts atoms by up to 0.05 Å, which is averaged out in the structure that is given.", "The ground state's band edges weren't searched for again with spin–orbit coupling, so its gap with that may be too wide."]}, "run_times": {"this_property": ["HSE06 single point with band energies, 2 runs (36 atoms, 18 k-points, bands at 7 k-points, spin-polarised): 9.2 to 12 min each on 32 vCPUs (AMD EPYC)."]}}